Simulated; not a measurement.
{"material": "amorphous SiO₂/largely crystalline HfO₂ with an oxide layer of 50% Sn and 50% Ti, at 10.9×10¹⁴ cations/cm²", "family": "thinner and thicker dipole layers between amorphous silica and largely crystalline hafnia", "design": {"dopant": "Ti", "codopant": "Sn", "share": 50, "cations": 12}, "added_cations_1e14_per_cm2": {"Sn": 5.44, "Ti": 5.44}, "method": "Learned potentials made this structure. NEP89 quenched the two films, and PET-MAD relaxed them, and then, with every mass set to 25 u, melted the middle of the stack at 5000 K, held it at 3200 K for 4.5 ps, cooled it to 1400 K in 9 ps and then to 100 K, and relaxed it. r²SCAN at 500 eV (PAW, Γ point, dipole correction) then relaxed it for up to 12 steps, towards 0.12 eV/Å. Atoms tagged 0 stayed where the potentials put them, and those tagged 2 moved as one body. The undoped stacks' and crystalline oxides' values were calculated beforehand in the DFT code, with the same PAW files. A threshold shift is the vacuum step of a blank, which is the same stack with a layer of HfO₂, less this stack's. The blank's layer has as many cations as this one. What HSE06 adds to the blank is taken from a blank with eight. No cell was tested for whether bonds still join the silica to the hafnia.", "check_against_measurements": "At this dose the method failed its check. With La, Al and Y, mean shifts from the blank were 0.37 V off, where predicting no shift gives 0.29, though the three came out in the measured order. From the stack with no layer, which wasn't the check's zero, they were 0.20 V off. The measured values were interpolated or scaled from other doses, and the other elements and quantities are unchecked at this one. No measured shift was compared for Sn. Measured with Ti alone, in other stacks: about +0.25 V for 1 nm of its oxide (Maeng et al., Applied Physics Letters 96, 082905, 2010).", "limits": "There is no silicon channel, gate metal or fixed charge, and the layer was put at the interface by hand. The potentials have no explicit long-range electrostatics. PET-MAD's energies favour large dipoles more than r²SCAN's do, so it probably exaggerates differences between layers. The slab's free faces can set its gap. The melt's height is fixed by an assumed volume for each oxide, which the added thickness mostly repeats.", "note": "This is one small glass. Its step scatters from glass to glass by 0.6 to 1.2 V, depending on the layer, so only the mean of many is a prediction. A state's shares are as the DFT code divides it among the atoms, and another division would give other shares.", "zero_of_the_shifts": "The blank only adds HfO₂ to HfO₂, which should shift nothing, yet its vacuum step lies 0.41 ± 0.05 V from that of the stack with no layer, for an unknown cause. So the zero of these shifts is unsure by about that much, and those from the blank were mostly more negative than the measured ones. This layer's mean shift is negative from the blank and positive from the stack with no layer, so the calculation doesn't show which way it moves a threshold.", "threshold_shift_of_all_cells_V": {"mean": -0.137, "standard_error": 0.065, "cells": 120, "mean_from_the_stack_with_no_layer": 0.294}, "r2SCAN": {"vacuum_step_hafnia_less_silica_eV": -1.728, "slab_gap_eV": 2.951, "highest_filled_state_shares": {"Si": 0.0, "O": 0.94, "Hf": 0.05, "Sn": 0.0, "Ti": 0.01}, "lowest_empty_state_shares": {"Si": 0.01, "O": 0.35, "Hf": 0.03, "Sn": 0.15, "Ti": 0.46}, "threshold_shift_V": 0.008, "largest_force_left_eV_per_angstrom": 0.086, "dopants": {"Sn": {"effective_coordination_number": 5.1, "oxygen_bond_angstrom": 2.028, "share_of_its_oxygens_on_Si": 0.48, "share_of_its_oxygens_on_Hf": 0.2}, "Ti": {"effective_coordination_number": 4.44, "oxygen_bond_angstrom": 1.892, "share_of_its_oxygens_on_Si": 0.38, "share_of_its_oxygens_on_Hf": 0.38}}, "Si_O_Si_bridges": 37, "oxygens_on_one_Si": 22, "O_O_bonds": 0}, "structure_from_the_learned_potentials": {"cell_angstrom": [10.5, 10.5, 31.0], "elements": "Si O O Si Si O O O O Si O O O Si O Si O Si O O O O Si O Si Si Si Si O O Si O O O Si Si Si Si O O O O Si O O O Si O O O O O O O O Si O O O O O O O O O Si O Si O Si O Si O O O Hf O O Hf O Hf Hf Hf O O Hf Hf O Hf O O O Hf O Hf O O O O O Hf Hf O O Hf O Hf O O O O O O Hf Hf O O Hf O O O O O Hf O Hf O O O Hf O Hf O O O Hf Hf O O Hf O O O O Sn O O Ti Sn Sn Sn O O O O O O O Sn O O O O O O Ti O O Sn Ti O O O O O Ti Ti Ti O O", "tags": "011110101110101011011100011100110011010010000101001111111101111000100001212211212121211222211211112122212211112111122122121122222212211212112121111111111111111111111111111111111111", "positions_angstrom": [[6.169, 8.598, 8.776], [7.874, 6.423, 19.633], [9.928, 3.052, 10.17], [9.15, 9.904, 11.296], [6.427, 1.854, 18.32], [3.147, 6.063, 7.016], [1.234, 6.534, 12.07], [7.966, 6.501, 6.273], [5.438, 8.268, 10.139], [7.165, 0.239, 13.297], [6.438, 9.505, 14.254], [3.481, 0.656, 8.436], [1.452, 0.315, 14.403], [1.668, 5.991, 7.707], [4.504, 9.668, 12.362], [1.436, 3.488, 6.407], [2.088, 0.503, 12.055], [0.738, 0.647, 12.95], [7.749, 8.847, 8.967], [1.731, 8.07, 14.324], [5.356, 1.255, 10.407], [10.204, 10.017, 12.499], [9.06, 3.06, 6.753], [9.16, 4.525, 7.397], [2.323, 1.757, 8.624], [0.018, 3.318, 11.681], [3.707, 5.803, 15.238], [2.289, 6.6, 10.793], [2.502, 4.258, 5.394], [5.231, 5.897, 5.616], [8.549, 7.621, 9.748], [10.483, 2.07, 12.717], [0.892, 1.212, 9.145], [1.892, 6.64, 9.186], [4.613, 8.291, 11.514], [9.109, 9.618, 17.151], [6.396, 6.218, 6.76], [1.265, 6.617, 13.742], [6.425, 4.864, 7.698], [9.197, 1.808, 7.786], [8.704, 5.542, 17.131], [5.918, 7.503, 7.616], [6.14, 3.351, 7.12], [2.119, 2.193, 7.071], [5.834, 2.175, 8.19], [2.94, 2.932, 9.556], [3.899, 4.96, 6.044], [3.099, 7.945, 11.095], [10.445, 3.09, 5.813], [4.702, 3.563, 6.371], [2.465, 5.583, 14.214], [4.331, 3.201, 11.755], [9.515, 4.508, 12.125], [1.586, 3.677, 11.652], [5.368, 7.163, 12.387], [5.718, 2.38, 11.52], [6.832, 3.574, 11.326], [9.127, 0.589, 10.187], [7.493, 2.953, 6.238], [3.3, 5.328, 10.799], [7.78, 6.497, 10.659], [9.55, 8.461, 10.679], [10.179, 2.087, 16.685], [9.209, 6.753, 8.604], [0.376, 6.528, 6.786], [5.028, 0.92, 8.855], [7.676, 9.881, 12.008], [9.854, 1.72, 9.269], [5.696, 10.062, 8.355], [9.309, 6.097, 7.156], [1.32, 4.409, 7.767], [3.042, 3.748, 10.956], [7.331, 10.207, 23.788], [7.555, 5.851, 13.45], [2.077, 2.472, 25.554], [5.581, 3.843, 24.078], [7.278, 3.841, 20.045], [6.107, 1.505, 15.514], [3.833, 6.427, 25.181], [2.203, 8.791, 21.699], [2.081, 3.842, 24.081], [5.57, 10.119, 20.241], [9.08, 9.093, 24.081], [5.581, 3.54, 21.936], [5.584, 5.281, 25.604], [7.28, 2.349, 21.502], [0.399, 7.339, 21.466], [7.329, 7.681, 23.597], [0.333, 6.428, 25.181], [0.328, 7.68, 23.596], [9.081, 7.723, 25.554], [5.535, 0.479, 17.976], [2.121, 9.763, 19.531], [5.583, 0.032, 25.604], [2.05, 4.784, 20.166], [5.517, 8.777, 21.905], [7.629, 2.486, 17.514], [8.975, 1.0, 21.567], [2.078, 7.722, 25.556], [3.691, 0.784, 19.865], [2.08, 9.092, 24.082], [7.333, 6.428, 25.18], [3.826, 7.68, 23.598], [3.753, 3.537, 20.169], [0.331, 1.179, 25.179], [0.331, 10.206, 23.79], [0.33, 2.082, 21.54], [5.776, 5.96, 18.242], [7.46, 6.976, 15.652], [0.345, 5.816, 19.906], [0.327, 2.43, 23.594], [5.651, 6.278, 21.271], [9.102, 6.233, 21.779], [9.073, 4.837, 20.269], [7.399, 7.458, 21.404], [9.081, 0.031, 25.604], [3.824, 2.43, 23.595], [5.46, 4.734, 19.894], [0.333, 4.957, 23.791], [2.082, 0.03, 25.605], [2.153, 6.243, 21.704], [5.578, 2.473, 25.55], [2.098, 1.176, 22.01], [3.83, 7.439, 21.446], [2.084, 5.28, 25.606], [3.831, 1.179, 25.179], [9.078, 2.473, 25.55], [3.831, 4.956, 23.791], [5.579, 7.723, 25.552], [9.081, 3.844, 24.078], [8.452, 3.789, 15.0], [7.332, 1.18, 25.177], [3.83, 10.206, 23.791], [3.198, 5.888, 16.782], [1.748, 3.668, 21.808], [5.58, 9.094, 24.08], [3.789, 2.045, 21.594], [7.326, 2.432, 23.594], [1.828, 3.209, 18.63], [9.27, 9.99, 20.27], [9.082, 5.282, 25.604], [9.184, 8.735, 21.926], [7.332, 4.959, 23.788], [3.763, 9.996, 15.357], [4.612, 2.709, 15.131], [5.542, 0.956, 21.745], [4.06, 8.669, 19.738], [7.523, 6.785, 17.672], [4.126, 7.252, 17.917], [6.275, 7.352, 14.092], [1.829, 9.365, 15.866], [1.921, 0.705, 17.983], [2.513, 8.632, 17.7], [5.248, 2.964, 18.459], [0.6, 0.648, 20.098], [9.474, 0.197, 18.344], [10.408, 9.349, 16.268], [8.403, 0.915, 14.068], [8.346, 1.934, 15.761], [8.562, 8.293, 17.875], [5.704, 8.363, 17.281], [3.4, 2.407, 16.607], [7.352, 9.12, 20.154], [10.349, 6.132, 14.428], [3.749, 1.77, 13.7], [3.299, 0.111, 13.397], [7.859, 10.363, 16.415], [4.809, 4.612, 14.941], [5.731, 10.041, 16.174], [3.324, 2.197, 18.35], [6.98, 1.234, 19.747], [0.361, 8.645, 19.888], [6.22, 1.475, 12.786], [10.132, 3.036, 19.714], [9.044, 3.564, 21.958], [7.829, 5.074, 11.803], [0.315, 1.828, 18.298], [8.762, 5.522, 15.186], [4.56, 7.172, 15.054], [3.575, 6.105, 19.629]]}, "structure_after_r2SCAN": {"cell_angstrom": [10.5, 10.5, 31.0], "elements": "Si O O Si Si O O O O Si O O O Si O Si O Si O O O O Si O Si Si Si Si O O Si O O O Si Si Si Si O O O O Si O O O Si O O O O O O O O Si O O O O O O O O O Si O Si O Si O Si O O O Hf O O Hf O Hf Hf Hf O O Hf Hf O Hf O O O Hf O Hf O O O O O Hf Hf O O Hf O Hf O O O O O O Hf Hf O O Hf O O O O O Hf O Hf O O O Hf O Hf O O O Hf Hf O O Hf O O O O Sn O O Ti Sn Sn Sn O O O O O O O Sn O O O O O O Ti O O Sn Ti O O O O O Ti Ti Ti O O", "tags": "011110101110101011011100011100110011010010000101001111111101111000100001212211212121211222211211112122212211112111122122121122222212211212112121111111111111111111111111111111111111", "positions_angstrom": [[6.169, 8.598, 8.776], [7.667, 6.551, 19.533], [9.893, 3.063, 10.151], [9.113, 9.9, 11.273], [6.252, 1.934, 18.221], [3.147, 6.063, 7.016], [1.146, 6.557, 12.039], [7.966, 6.501, 6.273], [5.381, 8.293, 10.113], [7.101, 0.247, 13.24], [6.357, 9.536, 14.194], [3.481, 0.656, 8.436], [1.382, 0.374, 14.354], [1.668, 5.991, 7.707], [4.435, 9.708, 12.325], [1.436, 3.488, 6.407], [2.021, 0.559, 12.021], [0.666, 0.698, 12.908], [7.749, 8.847, 8.967], [1.599, 8.091, 14.284], [5.332, 1.262, 10.403], [10.156, 10.043, 12.481], [9.06, 3.06, 6.753], [9.16, 4.525, 7.397], [2.323, 1.757, 8.624], [-0.026, 3.355, 11.655], [3.585, 5.895, 15.179], [2.235, 6.619, 10.794], [2.502, 4.258, 5.394], [5.231, 5.897, 5.616], [8.53, 7.61, 9.74], [10.407, 2.115, 12.697], [0.892, 1.212, 9.145], [1.892, 6.64, 9.186], [4.537, 8.332, 11.472], [8.957, 9.682, 17.043], [6.396, 6.218, 6.76], [1.146, 6.636, 13.705], [6.425, 4.864, 7.698], [9.197, 1.808, 7.786], [8.531, 5.602, 17.075], [5.918, 7.503, 7.616], [6.14, 3.351, 7.12], [2.119, 2.193, 7.071], [5.834, 2.175, 8.19], [2.923, 2.952, 9.546], [3.899, 4.96, 6.044], [3.02, 7.981, 11.086], [10.445, 3.09, 5.813], [4.702, 3.563, 6.371], [2.345, 5.607, 14.175], [4.311, 3.24, 11.73], [9.477, 4.556, 12.097], [1.548, 3.685, 11.636], [5.284, 7.185, 12.325], [5.68, 2.398, 11.5], [6.817, 3.569, 11.314], [9.121, 0.58, 10.167], [7.493, 2.953, 6.238], [3.257, 5.357, 10.83], [7.715, 6.494, 10.617], [9.512, 8.438, 10.701], [10.018, 2.175, 16.568], [9.209, 6.753, 8.604], [0.376, 6.528, 6.786], [5.028, 0.92, 8.855], [7.63, 9.884, 11.966], [9.854, 1.72, 9.269], [5.696, 10.062, 8.355], [9.309, 6.097, 7.156], [1.32, 4.409, 7.767], [3.007, 3.772, 10.943], [7.113, 10.348, 23.662], [7.462, 5.904, 13.402], [1.859, 2.612, 25.428], [5.364, 3.984, 23.952], [7.08, 3.953, 19.926], [5.959, 1.597, 15.474], [3.615, 6.567, 25.055], [2.019, 8.932, 21.544], [1.863, 3.982, 23.955], [5.369, 10.249, 20.143], [8.862, 9.234, 23.955], [5.365, 3.68, 21.8], [5.366, 5.422, 25.479], [7.075, 2.473, 21.387], [0.177, 7.452, 21.344], [7.112, 7.822, 23.471], [0.115, 6.569, 25.055], [0.11, 7.821, 23.471], [8.863, 7.863, 25.428], [5.372, 0.546, 17.893], [1.915, 9.88, 19.449], [5.365, 0.172, 25.478], [1.851, 4.916, 20.049], [5.296, 8.912, 21.795], [7.484, 2.542, 17.443], [8.77, 1.133, 21.457], [1.86, 7.862, 25.43], [3.486, 0.897, 19.767], [1.862, 9.233, 23.956], [7.115, 6.568, 25.054], [3.608, 7.821, 23.472], [3.542, 3.665, 20.032], [0.113, 1.319, 25.053], [0.113, 10.346, 23.665], [0.118, 2.212, 21.424], [5.591, 6.052, 18.141], [7.33, 7.03, 15.579], [0.137, 5.928, 19.801], [0.109, 2.57, 23.469], [5.443, 6.41, 21.144], [8.888, 6.356, 21.67], [8.864, 4.96, 20.144], [7.186, 7.578, 21.286], [8.863, 0.172, 25.478], [3.606, 2.57, 23.469], [5.261, 4.826, 19.784], [0.115, 5.098, 23.666], [1.864, 0.171, 25.479], [1.942, 6.374, 21.595], [5.36, 2.613, 25.424], [1.88, 1.3, 21.896], [3.627, 7.557, 21.333], [1.866, 5.42, 25.48], [3.614, 1.319, 25.053], [8.86, 2.613, 25.424], [3.613, 5.097, 23.665], [5.361, 7.863, 25.427], [8.863, 3.984, 23.953], [8.251, 3.851, 14.932], [7.114, 1.32, 25.051], [3.612, 10.346, 23.665], [3.047, 6.03, 16.706], [1.569, 3.788, 21.687], [5.362, 9.234, 23.954], [3.563, 2.177, 21.474], [7.109, 2.573, 23.468], [1.615, 3.318, 18.534], [9.053, 10.118, 20.157], [8.864, 5.422, 25.478], [8.984, 8.863, 21.797], [7.114, 5.099, 23.663], [3.643, 10.058, 15.278], [4.487, 2.816, 15.086], [5.333, 1.1, 21.639], [3.887, 8.774, 19.61], [7.344, 6.872, 17.579], [3.966, 7.379, 17.842], [6.162, 7.398, 14.022], [1.682, 9.413, 15.772], [1.738, 0.827, 17.886], [2.343, 8.749, 17.61], [5.068, 3.033, 18.368], [0.399, 0.773, 19.991], [9.324, 0.272, 18.222], [10.25, 9.428, 16.147], [8.319, 0.95, 14.011], [8.179, 1.995, 15.68], [8.419, 8.362, 17.776], [5.568, 8.428, 17.186], [3.203, 2.57, 16.51], [7.144, 9.234, 20.042], [10.23, 6.158, 14.396], [3.632, 1.87, 13.664], [3.247, 0.188, 13.35], [7.698, 10.429, 16.332], [4.714, 4.715, 14.925], [5.594, 10.106, 16.091], [3.111, 2.307, 18.246], [6.801, 1.333, 19.657], [0.153, 8.765, 19.776], [6.14, 1.477, 12.764], [9.92, 3.157, 19.594], [8.839, 3.7, 21.836], [7.78, 5.089, 11.779], [0.122, 1.937, 18.196], [8.627, 5.57, 15.142], [4.429, 7.258, 14.95], [3.367, 6.229, 19.522]]}, "run_times": ["melt and quench of 2 cells with the learned potential PET-MAD, 64 runs (180 atoms): 2,502 to 6,397 s each on 4 vCPUs (AMD EPYC, Intel Xeon).", "r²SCAN relaxation, 127 runs (180 atoms): 124 to 801 s each on 16 vCPUs (AMD EPYC, Intel Xeon).", "HSE06 single point, 4 runs (180 atoms): 538 to 1,555 s each on 16 vCPUs (AMD EPYC, Intel Xeon)."]}